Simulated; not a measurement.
{"formula": "Y2Co2Zn", "space_group": "P4/mbm", "property": "Bader charges", "method": {"name": "r²SCAN, with Bader's analysis of the density", "program": "our DFT code", "known_error": "In our tests on over 100 crystals, our DFT code's and VASP's mean charges of an element differed by 0.01 e in the median, and by about 0.3 e at most, in perchlorates, where our DFT code's match a calculation with all the electrons."}, "notes": ["A Bader charge is not an oxidation state: in a salt it's usually smaller, and in an alloy it also counts how the atoms share the space.", "Our own script averages the atoms' charges, and gives any maximum of the density on a bond between two like atoms of a non-metal or metalloid to those atoms.", "Electrons between the atoms, as in an electride, count as an atom's unless the density has a maximum there.", "The remaining notes are on the crystal's structure and ground state.", "r²SCAN puts the magnetic metals Cr, Fe and Co too low in energy beside many of their compounds, so one that has been made can seem unstable, most of all where that element is among its competing phases.", "r²SCAN can give a metal moments that are too large, or that the real one lacks, and can choose the wrong order."], "caution": "The crystal's structure or ground state is in some doubt; see the notes after the results.", "values": {"mean_charges_e": {"Y": 1.5, "Co": -1.12, "Zn": -0.76}, "mean_basin_volumes_Å3": {"Y": 16.1, "Co": 20.1, "Zn": 22.5}}, "structure": {"cell": {"a": 6.871, "c": 4.019}, "sites": [["Y", "4g", 0.1809, 0.6809, 0], ["Co", "4h", 0.3858, 0.8858, 0.5], ["Zn", "2b", 0, 0, 0.5]], "relaxed_in": "r²SCAN", "starting_structure": "a calculated one from the Alexandria database"}, "ground_state": {"method": "r²SCAN", "program": "our DFT code", "energy_above_hull_meV_per_atom": 138, "magnetic_order": "antiferromagnetic", "kind_of_order_is_decided_in_this_method": false}, "notes_on_the_results": {"notes": ["The remaining notes are on the crystal's structure and ground state.", "Another structure of this formula, one from Alexandria in space group Immm, lies 82 meV per atom below the crystal.", "The magnetic order is undecided, since the lowest states are too close to rank with confidence.", "In its magnetic order, a distortion shifts atoms by up to 0.01 Å, which is averaged out in the structure that is given."]}, "run_times": {"this_property": ["Our DFT code, r²SCAN single point with Bader charges (40 atoms, 128 k-points, spin-polarised): 61 s on 16 vCPUs (AMD EPYC)."]}}